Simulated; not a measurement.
{"material": "amorphous SiO₂/largely crystalline HfO₂ with an oxide layer of 50% Ge and 50% Zr", "family": "dipole layers between amorphous silica and largely crystalline hafnia", "design": {"dopant": "Ge", "codopant": "Zr", "share": 50}, "added_cations_1e14_per_cm2": {"Ge": 3.63, "Zr": 3.63}, "method": "Learned potentials made this structure. NEP89 quenched the two films, and PET-MAD relaxed them, and then, with every mass set to 25 u, melted the middle of the stack at 5000 K, held it at 3200 K for 4.5 ps, cooled it to 1400 K in 9 ps and then to 100 K, and relaxed it. r²SCAN at 500 eV (PAW, Γ point, dipole correction) then relaxed it for up to 12 steps, towards 0.12 eV/Å. Atoms tagged 0 stayed where the potentials put them, and those tagged 2 moved as one body. The undoped stacks' and crystalline oxides' values were calculated beforehand in the DFT code, with the same PAW files. A threshold shift is the vacuum step of a blank, which is the same stack with a layer of HfO₂, less this stack's.", "check_against_measurements": "This method missed its check: for six elements, differences between mean shifts were 0.32 V off, where 0.25 was allowed and predicting no change gives 0.44. That supports a large change's direction, and not its size. The other quantities are unchecked. No measured shift was compared for Ge. No measured shift was compared for Zr.", "limits": "There is no silicon channel, gate metal or fixed charge, and the layer was put at the interface by hand. The potentials have no explicit long-range electrostatics. PET-MAD's energies favour large dipoles more than r²SCAN's do, so it probably exaggerates differences between layers. The slab's free faces can set its gap. The melt's height is fixed by an assumed volume for each oxide, which the added thickness mostly repeats.", "note": "This is one small glass. Its step scatters from glass to glass by 0.6 to 1.2 V, depending on the layer, so only the mean of many is a prediction. A state's shares are as the DFT code divides it among the atoms, and another division would give other shares.", "zero_of_the_shifts": "The blank only adds HfO₂ to HfO₂, which should shift nothing, yet its vacuum step lies 0.26 ± 0.05 V from that of the stack with no layer, for an unknown cause. So the zero of these shifts is unsure by about that much, and those from the blank were mostly more negative than the measured ones. This layer's mean shift is negative from the blank and positive from the stack with no layer, so the calculation doesn't show which way it moves a threshold.", "threshold_shift_of_all_cells_V": {"mean": -0.046, "standard_error": 0.062, "cells": 127, "mean_from_the_stack_with_no_layer": 0.218}, "r2SCAN": {"vacuum_step_hafnia_less_silica_eV": 0.98, "slab_gap_eV": 2.487, "highest_filled_state_shares": {"O": 0.94, "Si": 0.0, "Hf": 0.05, "Ge": 0.0, "Zr": 0.0}, "lowest_empty_state_shares": {"O": 0.61, "Si": 0.33, "Hf": 0.0, "Ge": 0.05, "Zr": 0.01}, "threshold_shift_V": -2.587, "largest_force_left_eV_per_angstrom": 0.064, "dopants": {"Ge": {"effective_coordination_number": 3.92, "oxygen_bond_angstrom": 1.749, "share_of_its_oxygens_on_Si": 0.43, "share_of_its_oxygens_on_Hf": 0.14}, "Zr": {"effective_coordination_number": 4.28, "oxygen_bond_angstrom": 2.013, "share_of_its_oxygens_on_Si": 0.53, "share_of_its_oxygens_on_Hf": 0.2}}, "Si_O_Si_bridges": 37, "oxygens_on_one_Si": 21, "O_O_bonds": 0}, "structure_from_the_learned_potentials": {"cell_angstrom": [10.5, 10.5, 29.0], "elements": "O O O Si O Si O Si O O O Si Si O Si O Si O O Si O O O Si Si O O O Si Si O Si O Si O Si O Si O Si O O Si O Si O O O O Si O O O O O O O O O O Si O Si O Si O O O O O Si O Hf Hf O Hf O O O O O O Hf O Hf Hf O Hf O Hf O O O O O Hf Hf Hf O O Hf O Hf O O O O Hf Hf O O O Hf O O O Hf O O Hf O O O Hf O O O O O O Hf O Hf O O O Hf O O Hf O O Hf O Ge O O O Zr O Ge Zr O O O Zr O O O O O Ge O O O Zr Ge O", "tags": "111010011010001111101001000000111001010101100100101101010011110010001110222112122122121111221112111212121121212122121122212221212111212212121221111111111111111111111111", "positions_angstrom": [[2.526, 6.112, 10.024], [3.914, 1.891, 12.315], [4.516, 0.167, 9.783], [3.048, 6.274, 8.472], [8.594, 1.727, 12.468], [3.704, 4.766, 6.006], [3.866, 1.414, 7.517], [5.884, 4.755, 17.276], [9.65, 8.076, 13.004], [5.513, 8.206, 5.392], [5.251, 6.989, 13.55], [8.765, 9.824, 6.325], [5.03, 0.634, 8.334], [2.208, 0.648, 5.568], [0.036, 8.979, 11.997], [5.277, 9.751, 12.181], [5.656, 7.274, 9.015], [7.363, 8.945, 13.626], [8.517, 1.535, 9.829], [8.962, 6.721, 6.516], [5.887, 5.997, 9.944], [8.94, 5.704, 7.795], [10.147, 10.12, 5.48], [2.308, 7.332, 11.114], [7.987, 1.631, 8.311], [7.657, 6.452, 5.545], [0.04, 3.918, 8.953], [5.44, 9.821, 7.442], [5.764, 9.775, 5.835], [8.961, 4.293, 8.592], [1.056, 9.813, 12.892], [4.801, 9.339, 10.702], [1.202, 1.795, 8.515], [3.611, 1.467, 5.917], [2.461, 5.691, 5.404], [6.591, 4.747, 10.692], [8.666, 0.412, 7.514], [8.207, 2.177, 13.996], [1.766, 6.825, 7.65], [1.463, 0.26, 8.835], [6.324, 6.992, 7.589], [7.971, 4.386, 9.88], [2.744, 6.815, 16.393], [6.371, 1.542, 8.384], [6.106, 6.777, 5.984], [3.472, 2.836, 15.28], [8.414, 3.063, 7.662], [5.112, 5.533, 5.581], [5.436, 3.565, 10.556], [1.471, 6.856, 6.041], [6.017, 8.56, 9.931], [1.858, 10.465, 10.287], [4.819, 0.511, 5.24], [6.623, 1.882, 14.207], [8.879, 8.308, 6.921], [6.034, 4.817, 15.656], [3.632, 4.993, 7.627], [3.628, 3.132, 5.594], [0.815, 7.962, 10.972], [2.437, 3.312, 10.412], [8.694, 8.318, 14.289], [3.49, 8.434, 10.957], [1.202, 9.896, 5.987], [1.726, 8.403, 5.507], [9.329, 1.194, 11.168], [1.096, 9.805, 7.591], [4.09, 7.516, 8.67], [7.354, 10.024, 5.508], [0.261, 2.055, 11.003], [3.176, 5.784, 15.182], [1.003, 2.879, 9.764], [10.402, 6.494, 5.774], [4.097, 9.422, 23.326], [9.354, 9.417, 23.338], [5.244, 0.669, 23.76], [10.171, 9.298, 19.895], [4.024, 7.807, 16.789], [0.318, 2.417, 21.942], [2.42, 6.803, 12.641], [5.57, 5.921, 21.941], [5.24, 4.172, 23.755], [1.481, 0.309, 20.042], [4.093, 5.918, 23.325], [8.1, 2.417, 21.755], [3.096, 9.306, 19.681], [1.435, 0.669, 22.224], [9.305, 4.065, 19.243], [8.963, 7.831, 17.272], [9.286, 9.13, 15.562], [8.176, 5.739, 19.599], [0.321, 9.419, 21.943], [8.095, 5.92, 21.754], [1.432, 1.122, 16.299], [2.546, 9.951, 17.84], [4.228, 4.234, 20.347], [1.43, 7.668, 22.22], [5.162, 2.726, 19.667], [2.04, 1.48, 18.416], [3.799, 7.378, 19.61], [2.804, 0.674, 23.699], [9.805, 0.679, 16.715], [10.497, 7.663, 23.753], [3.035, 5.479, 19.494], [5.24, 7.669, 23.757], [4.927, 0.732, 16.636], [9.385, 0.58, 20.205], [8.058, 0.669, 23.717], [5.536, 7.45, 18.477], [4.095, 2.418, 23.328], [8.072, 1.086, 17.694], [2.843, 5.915, 21.736], [9.035, 7.705, 19.381], [1.431, 4.167, 22.221], [2.849, 9.43, 21.738], [7.045, 5.853, 17.842], [5.575, 9.422, 21.946], [8.546, 2.158, 19.538], [1.859, 8.022, 15.683], [2.8, 4.17, 23.694], [9.352, 2.414, 23.338], [0.315, 5.916, 21.938], [6.634, 7.194, 20.084], [8.055, 7.67, 23.711], [6.685, 4.17, 22.237], [10.497, 4.166, 23.756], [6.637, 1.162, 19.824], [2.848, 2.417, 21.737], [1.275, 4.685, 19.972], [2.801, 7.671, 23.689], [0.686, 3.861, 16.057], [6.253, 0.114, 17.994], [6.944, 4.038, 20.148], [9.349, 5.915, 23.337], [10.13, 9.466, 17.851], [8.054, 4.168, 23.711], [8.104, 9.427, 21.755], [0.506, 4.411, 18.022], [0.001, 0.666, 23.758], [1.367, 8.106, 20.087], [6.69, 0.67, 22.24], [8.432, 3.775, 14.204], [5.574, 2.419, 21.947], [6.685, 7.67, 22.238], [1.228, 2.369, 13.672], [1.718, 2.694, 15.343], [7.068, 8.724, 17.512], [6.935, 5.106, 12.213], [4.982, 9.555, 14.912], [3.07, 9.57, 15.956], [9.156, 1.39, 15.019], [5.653, 8.743, 13.577], [2.052, 0.982, 12.589], [4.629, 5.558, 17.933], [10.449, 2.051, 18.192], [5.885, 3.242, 17.829], [4.762, 1.433, 14.748], [8.289, 6.88, 14.988], [9.625, 10.093, 11.183], [3.902, 1.224, 19.293], [5.075, 9.385, 19.013], [2.413, 3.374, 18.169], [3.69, 6.062, 13.563], [9.721, 6.033, 17.614], [2.016, 6.036, 17.611], [3.031, 0.344, 14.24], [7.256, 5.299, 14.183], [3.938, 3.395, 11.451], [4.027, 4.584, 12.726]]}, "structure_after_r2SCAN": {"cell_angstrom": [10.5, 10.5, 29.0], "elements": "O O O Si O Si O Si O O O Si Si O Si O Si O O Si O O O Si Si O O O Si Si O Si O Si O Si O Si O Si O O Si O Si O O O O Si O O O O O O O O O O Si O Si O Si O O O O O Si O Hf Hf O Hf O O O O O O Hf O Hf Hf O Hf O Hf O O O O O Hf Hf Hf O O Hf O Hf O O O O Hf Hf O O O Hf O O O Hf O O Hf O O O Hf O O O O O O Hf O Hf O O O Hf O O Hf O O Hf O Ge O O O Zr O Ge Zr O O O Zr O O O O O Ge O O O Zr Ge O", "tags": "111010011010001111101001000000111001010101100100101101010011110010001110222112122122121111221112111212121121212122121122212221212111212212121221111111111111111111111111", "positions_angstrom": [[2.526, 6.088, 10.001], [3.875, 1.8, 12.147], [4.518, 0.145, 9.766], [3.048, 6.274, 8.472], [8.534, 1.667, 12.374], [3.704, 4.766, 6.006], [3.866, 1.414, 7.517], [5.721, 4.571, 17.094], [9.569, 7.959, 12.825], [5.513, 8.206, 5.392], [5.159, 6.9, 13.45], [8.765, 9.824, 6.325], [5.03, 0.634, 8.334], [2.208, 0.648, 5.568], [-0.015, 8.913, 11.9], [5.233, 9.716, 12.175], [5.652, 7.259, 9.022], [7.302, 8.809, 13.491], [8.526, 1.541, 9.8], [8.962, 6.721, 6.516], [5.86, 5.96, 9.914], [8.94, 5.704, 7.795], [10.147, 10.12, 5.48], [2.278, 7.318, 11.073], [7.987, 1.631, 8.311], [7.657, 6.452, 5.545], [0.04, 3.918, 8.953], [5.44, 9.821, 7.442], [5.764, 9.775, 5.835], [8.961, 4.293, 8.592], [0.971, 9.731, 12.836], [4.78, 9.322, 10.695], [1.155, 1.772, 8.48], [3.611, 1.467, 5.917], [2.461, 5.691, 5.404], [6.549, 4.685, 10.637], [8.666, 0.412, 7.514], [8.141, 2.053, 13.914], [1.766, 6.825, 7.65], [1.436, 0.254, 8.837], [6.324, 6.992, 7.589], [7.957, 4.38, 9.855], [2.599, 6.647, 16.242], [6.371, 1.542, 8.384], [6.106, 6.777, 5.984], [3.404, 2.721, 15.129], [8.414, 3.063, 7.662], [5.112, 5.533, 5.581], [5.413, 3.507, 10.446], [1.471, 6.856, 6.041], [6.009, 8.54, 9.935], [1.886, 10.464, 10.267], [4.819, 0.511, 5.24], [6.56, 1.767, 14.095], [8.879, 8.308, 6.921], [5.863, 4.64, 15.462], [3.632, 4.993, 7.627], [3.628, 3.132, 5.594], [0.797, 7.943, 10.854], [2.436, 3.319, 10.284], [8.64, 8.183, 14.136], [3.459, 8.422, 10.926], [1.202, 9.896, 5.987], [1.726, 8.403, 5.507], [9.331, 1.15, 11.122], [1.096, 9.805, 7.591], [4.09, 7.516, 8.67], [7.354, 10.024, 5.508], [0.256, 2.017, 10.955], [3.043, 5.603, 15.044], [0.989, 2.86, 9.739], [10.402, 6.494, 5.774], [3.991, 9.238, 23.107], [9.248, 9.233, 23.119], [5.138, 0.484, 23.541], [10.06, 9.13, 19.713], [3.881, 7.638, 16.608], [0.211, 2.232, 21.722], [2.354, 6.771, 12.584], [5.463, 5.736, 21.722], [5.134, 3.987, 23.536], [1.338, 0.113, 19.838], [3.987, 5.734, 23.106], [7.994, 2.233, 21.536], [3.007, 9.146, 19.491], [1.329, 0.484, 22.004], [9.216, 3.9, 19.092], [8.905, 7.664, 17.096], [9.24, 8.995, 15.386], [8.051, 5.554, 19.39], [0.214, 9.234, 21.724], [7.989, 5.736, 21.535], [1.352, 0.974, 16.113], [2.447, 9.799, 17.643], [4.143, 4.068, 20.111], [1.323, 7.483, 22.0], [5.024, 2.514, 19.485], [1.935, 1.311, 18.253], [3.721, 7.226, 19.427], [2.697, 0.489, 23.48], [9.736, 0.515, 16.566], [10.391, 7.479, 23.534], [2.941, 5.334, 19.326], [5.133, 7.485, 23.538], [4.848, 0.629, 16.559], [9.258, 0.407, 19.983], [7.952, 0.485, 23.498], [5.434, 7.279, 18.269], [3.988, 2.234, 23.109], [7.989, 0.937, 17.483], [2.736, 5.731, 21.517], [8.934, 7.527, 19.173], [1.325, 3.982, 22.002], [2.742, 9.245, 21.519], [6.906, 5.64, 17.628], [5.469, 9.237, 21.727], [8.434, 2.006, 19.359], [1.72, 7.85, 15.514], [2.694, 3.986, 23.475], [9.245, 2.23, 23.119], [0.208, 5.732, 21.719], [6.527, 7.015, 19.861], [7.948, 7.485, 23.492], [6.579, 3.985, 22.018], [10.39, 3.981, 23.536], [6.526, 0.964, 19.608], [2.741, 2.232, 21.518], [1.203, 4.456, 19.774], [2.694, 7.486, 23.47], [0.564, 3.734, 15.879], [6.221, -0.095, 17.809], [6.842, 3.831, 19.92], [9.243, 5.731, 23.118], [10.056, 9.302, 17.67], [7.947, 3.984, 23.492], [7.997, 9.242, 21.536], [0.387, 4.233, 17.864], [-0.105, 0.482, 23.539], [1.271, 7.929, 19.866], [6.583, 0.486, 22.021], [8.38, 3.644, 14.155], [5.468, 2.235, 21.728], [6.578, 7.486, 22.019], [1.203, 2.271, 13.543], [1.652, 2.585, 15.239], [7.0, 8.527, 17.299], [6.882, 5.006, 12.158], [4.936, 9.41, 14.884], [2.939, 9.391, 15.792], [9.097, 1.208, 14.861], [5.594, 8.636, 13.528], [2.042, 0.873, 12.52], [4.477, 5.404, 17.721], [10.352, 1.907, 18.011], [5.72, 3.062, 17.634], [4.718, 1.322, 14.713], [8.243, 6.749, 14.841], [9.614, 10.05, 11.065], [3.744, 1.008, 19.192], [4.974, 9.218, 18.775], [2.319, 3.179, 17.909], [3.615, 5.965, 13.47], [9.586, 5.836, 17.421], [1.874, 5.882, 17.462], [3.032, 0.215, 14.109], [7.2, 5.154, 14.121], [3.914, 3.317, 11.345], [3.988, 4.542, 12.565]]}, "run_times": ["melt and quench of 2 cells with the learned potential PET-MAD, 64 runs (168 atoms): 2,109 to 6,136 s each on 4 vCPUs (AMD EPYC, Intel Xeon).", "r²SCAN relaxation, 128 runs (168 atoms): 109 to 1,569 s each on 16 vCPUs (AMD EPYC, Intel Xeon).", "HSE06 single point, 4 runs (168 atoms): 424 to 1,477 s each on 16 vCPUs (AMD EPYC, Intel Xeon)."]}